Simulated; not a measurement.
{"series": "dissociative adsorption, as the face changes (reaction: SbH₃(g) → SbH₂* + H*; crystal: Ge; cover of the other sites: H)", "what_changes": "the face", "about": "These values are gathered from the members' own records, and the series may have further members that aren't given here. A pair of members is compared in the methods that have both. The methods disagree on it if two put it in opposite orders, each by more than any stated margin, and it's otherwise too close to tell if one is within that margin. Signs are counted likewise. A percentage is null where the mean size is within the margin. Agreement between methods doesn't show that they're right.", "quantities": [{"quantity": "the barrier from the lowest earlier minimum on the surface to the saddle, in eV", "methods_and_checks": ["Plane-wave PAW DFT on slabs in the DFT code, with no zero-point terms. A learned potential proposed the structures, r²SCAN+rVV10 converged them, and any other method is a single point on those. This sort of step missed our check against measurements. Against 3 measured activation energies of hydrides' and HCl's sticking on Si(001) and Ge(001), with zero-point terms added and the lowest of our mechanisms for each, r²SCAN+rVV10 was off by 0.33 eV on average (98% of their mean size), and too low in each. On the same structures the error was 0.26 eV (77%) in HSE06-D3(BJ), 0.21 eV (62%) in rev-vdW-DF2, 0.19 eV (57%) in RPBE. An apparent activation energy of sticking is only a rough measure of the saddle's energy from the gas. RPBE has no dispersion term, so can put a state that dispersion binds, as it does a large adsorbed molecule, far too high. The methods' agreement is therefore also counted without it. A value “on a cluster” is a hybrid's on the slab, corrected to the named method on a cluster that is cut from it, and so isn't independent of that hybrid's."], "members": [{"member": "(001)-2×1, at the two atoms of one dimer (bare Ge and bare Ge)", "r²SCAN+rVV10": 0.44, "HSE06-D3(BJ)": 0.59, "rev-vdW-DF2": 0.45, "RPBE": 0.42, "ωB97M-V on a cluster": 0.76}, {"member": "(110), at two bonded surface atoms (bare Ge and bare Ge)", "r²SCAN+rVV10": 0.55, "CCSD(T) on a cluster": 0.7, "HSE06-D3(BJ)": 0.63, "rev-vdW-DF2": 0.59, "RPBE": 0.59, "ωB97M-V on a cluster": 0.88}], "agreement": {"margin": 0.03, "all methods but RPBE and ωB97M-V on a cluster and CCSD(T) on a cluster": {"on_each_member's_sign": {"agree": 2, "disagree": 0}, "on_each_pair's_order": {"agree": 1, "disagree": 0}}, "all methods": {"on_each_member's_sign": {"agree": 2, "disagree": 0}, "on_each_pair's_order": {"agree": 1, "disagree": 0}}, "HSE06-D3(BJ) against r²SCAN+rVV10": {"on_each_member's_sign": {"agree": 2, "disagree": 0}, "on_each_pair's_order": {"agree": 1, "disagree": 0}, "mean_difference": 0.115, "mean_absolute_difference_as_percent_of_the_mean_size": 23.2, "mean_absolute_difference_in_changes_between_members_as_percent_of_their_mean_size": 63.6}, "rev-vdW-DF2 against r²SCAN+rVV10": {"on_each_member's_sign": {"agree": 2, "disagree": 0}, "on_each_pair's_order": {"agree": 1, "disagree": 0}, "mean_difference": 0.025, "mean_absolute_difference_as_percent_of_the_mean_size": 5.1, "mean_absolute_difference_in_changes_between_members_as_percent_of_their_mean_size": 27.3}, "RPBE against r²SCAN+rVV10": {"on_each_member's_sign": {"agree": 2, "disagree": 0}, "on_each_pair's_order": {"agree": 1, "disagree": 0}, "mean_difference": 0.01, "mean_absolute_difference_as_percent_of_the_mean_size": 6.1, "mean_absolute_difference_in_changes_between_members_as_percent_of_their_mean_size": 54.5}, "ωB97M-V on a cluster against r²SCAN+rVV10": {"on_each_member's_sign": {"agree": 2, "disagree": 0}, "on_each_pair's_order": {"agree": 1, "disagree": 0}, "mean_difference": 0.325, "mean_absolute_difference_as_percent_of_the_mean_size": 65.7, "mean_absolute_difference_in_changes_between_members_as_percent_of_their_mean_size": 9.1}}}, {"quantity": "the largest rise on the whole way from the reactants to the products, any desorption included, in eV", "methods_and_checks": ["Plane-wave PAW DFT on slabs in the DFT code, with no zero-point terms. A learned potential proposed the structures, r²SCAN+rVV10 converged them, and any other method is a single point on those. This sort of step missed our check against measurements. Against 3 measured activation energies of hydrides' and HCl's sticking on Si(001) and Ge(001), with zero-point terms added and the lowest of our mechanisms for each, r²SCAN+rVV10 was off by 0.33 eV on average (98% of their mean size), and too low in each. On the same structures the error was 0.26 eV (77%) in HSE06-D3(BJ), 0.21 eV (62%) in rev-vdW-DF2, 0.19 eV (57%) in RPBE. An apparent activation energy of sticking is only a rough measure of the saddle's energy from the gas. RPBE has no dispersion term, so can put a state that dispersion binds, as it does a large adsorbed molecule, far too high. The methods' agreement is therefore also counted without it. A value “on a cluster” is a hybrid's on the slab, corrected to the named method on a cluster that is cut from it, and so isn't independent of that hybrid's."], "members": [{"member": "(001)-2×1, at the two atoms of one dimer (bare Ge and bare Ge)", "r²SCAN+rVV10": 0.44, "HSE06-D3(BJ)": 0.59, "rev-vdW-DF2": 0.45, "RPBE": 0.42, "ωB97M-V on a cluster": 0.76}, {"member": "(110), at two bonded surface atoms (bare Ge and bare Ge)", "r²SCAN+rVV10": 0.55, "CCSD(T) on a cluster": 0.7, "HSE06-D3(BJ)": 0.63, "rev-vdW-DF2": 0.59, "RPBE": 0.59, "ωB97M-V on a cluster": 0.88}], "agreement": {"margin": 0.03, "all methods but RPBE and ωB97M-V on a cluster and CCSD(T) on a cluster": {"on_each_member's_sign": {"agree": 2, "disagree": 0}, "on_each_pair's_order": {"agree": 1, "disagree": 0}}, "all methods": {"on_each_member's_sign": {"agree": 2, "disagree": 0}, "on_each_pair's_order": {"agree": 1, "disagree": 0}}, "HSE06-D3(BJ) against r²SCAN+rVV10": {"on_each_member's_sign": {"agree": 2, "disagree": 0}, "on_each_pair's_order": {"agree": 1, "disagree": 0}, "mean_difference": 0.115, "mean_absolute_difference_as_percent_of_the_mean_size": 23.2, "mean_absolute_difference_in_changes_between_members_as_percent_of_their_mean_size": 63.6}, "rev-vdW-DF2 against r²SCAN+rVV10": {"on_each_member's_sign": {"agree": 2, "disagree": 0}, "on_each_pair's_order": {"agree": 1, "disagree": 0}, "mean_difference": 0.025, "mean_absolute_difference_as_percent_of_the_mean_size": 5.1, "mean_absolute_difference_in_changes_between_members_as_percent_of_their_mean_size": 27.3}, "RPBE against r²SCAN+rVV10": {"on_each_member's_sign": {"agree": 2, "disagree": 0}, "on_each_pair's_order": {"agree": 1, "disagree": 0}, "mean_difference": 0.01, "mean_absolute_difference_as_percent_of_the_mean_size": 6.1, "mean_absolute_difference_in_changes_between_members_as_percent_of_their_mean_size": 54.5}, "ωB97M-V on a cluster against r²SCAN+rVV10": {"on_each_member's_sign": {"agree": 2, "disagree": 0}, "on_each_pair's_order": {"agree": 1, "disagree": 0}, "mean_difference": 0.325, "mean_absolute_difference_as_percent_of_the_mean_size": 65.7, "mean_absolute_difference_in_changes_between_members_as_percent_of_their_mean_size": 9.1}}}, {"quantity": "the saddle's energy from the gas, in eV", "methods_and_checks": ["Plane-wave PAW DFT on slabs in the DFT code, with no zero-point terms. A learned potential proposed the structures, r²SCAN+rVV10 converged them, and any other method is a single point on those. This sort of step missed our check against measurements. Against 3 measured activation energies of hydrides' and HCl's sticking on Si(001) and Ge(001), with zero-point terms added and the lowest of our mechanisms for each, r²SCAN+rVV10 was off by 0.33 eV on average (98% of their mean size), and too low in each. On the same structures the error was 0.26 eV (77%) in HSE06-D3(BJ), 0.21 eV (62%) in rev-vdW-DF2, 0.19 eV (57%) in RPBE. An apparent activation energy of sticking is only a rough measure of the saddle's energy from the gas. RPBE has no dispersion term, so can put a state that dispersion binds, as it does a large adsorbed molecule, far too high. The methods' agreement is therefore also counted without it. A value “on a cluster” is a hybrid's on the slab, corrected to the named method on a cluster that is cut from it, and so isn't independent of that hybrid's."], "members": [{"member": "(001)-2×1, at the two atoms of one dimer (bare Ge and bare Ge)", "r²SCAN+rVV10": -0.3, "HSE06-D3(BJ)": -0.35, "rev-vdW-DF2": -0.17, "RPBE": 0.22, "ωB97M-V on a cluster": -0.11}, {"member": "(110), at two bonded surface atoms (bare Ge and bare Ge)", "r²SCAN+rVV10": -0.14, "CCSD(T) on a cluster": -0.08, "HSE06-D3(BJ)": -0.28, "rev-vdW-DF2": 0.07, "RPBE": 0.58, "ωB97M-V on a cluster": 0.07}], "agreement": {"margin": 0.03, "all methods but RPBE and ωB97M-V on a cluster and CCSD(T) on a cluster": {"on_each_member's_sign": {"agree": 1, "disagree": 1}, "on_each_pair's_order": {"agree": 1, "disagree": 0}}, "all methods": {"on_each_member's_sign": {"agree": 0, "disagree": 2}, "on_each_pair's_order": {"agree": 1, "disagree": 0}}, "HSE06-D3(BJ) against r²SCAN+rVV10": {"on_each_member's_sign": {"agree": 2, "disagree": 0}, "on_each_pair's_order": {"agree": 1, "disagree": 0}, "mean_difference": -0.095, "mean_absolute_difference_as_percent_of_the_mean_size": 43.2, "mean_absolute_difference_in_changes_between_members_as_percent_of_their_mean_size": 56.3}, "rev-vdW-DF2 against r²SCAN+rVV10": {"on_each_member's_sign": {"agree": 1, "disagree": 1}, "on_each_pair's_order": {"agree": 1, "disagree": 0}, "mean_difference": 0.17, "mean_absolute_difference_as_percent_of_the_mean_size": 77.3, "mean_absolute_difference_in_changes_between_members_as_percent_of_their_mean_size": 50.0}, "RPBE against r²SCAN+rVV10": {"on_each_member's_sign": {"agree": 0, "disagree": 2}, "on_each_pair's_order": {"agree": 1, "disagree": 0}, "mean_difference": 0.62, "mean_absolute_difference_as_percent_of_the_mean_size": 281.8, "mean_absolute_difference_in_changes_between_members_as_percent_of_their_mean_size": 125.0}, "ωB97M-V on a cluster against r²SCAN+rVV10": {"on_each_member's_sign": {"agree": 1, "disagree": 1}, "on_each_pair's_order": {"agree": 1, "disagree": 0}, "mean_difference": 0.2, "mean_absolute_difference_as_percent_of_the_mean_size": 90.9, "mean_absolute_difference_in_changes_between_members_as_percent_of_their_mean_size": 12.5}}}, {"quantity": "the adsorption energy, in eV", "methods_and_checks": ["Plane-wave PAW DFT on slabs in the DFT code, with no zero-point terms. A learned potential proposed the structures, r²SCAN+rVV10 converged them, and any other method is a single point on those. This sort of step missed our check against measurements. Against 3 measured activation energies of hydrides' and HCl's sticking on Si(001) and Ge(001), with zero-point terms added and the lowest of our mechanisms for each, r²SCAN+rVV10 was off by 0.33 eV on average (98% of their mean size), and too low in each. On the same structures the error was 0.26 eV (77%) in HSE06-D3(BJ), 0.21 eV (62%) in rev-vdW-DF2, 0.19 eV (57%) in RPBE. An apparent activation energy of sticking is only a rough measure of the saddle's energy from the gas. RPBE has no dispersion term, so can put a state that dispersion binds, as it does a large adsorbed molecule, far too high. The methods' agreement is therefore also counted without it. A value “on a cluster” is a hybrid's on the slab, corrected to the named method on a cluster that is cut from it, and so isn't independent of that hybrid's."], "members": [{"member": "(001)-2×1, at the two atoms of one dimer (bare Ge and bare Ge)", "r²SCAN+rVV10": -0.74, "HSE06-D3(BJ)": -0.95, "rev-vdW-DF2": -0.62, "RPBE": -0.2, "ωB97M-V on a cluster": -0.86}, {"member": "(110), at two bonded surface atoms (bare Ge and bare Ge)", "r²SCAN+rVV10": -0.7, "CCSD(T) on a cluster": -0.78, "HSE06-D3(BJ)": -0.91, "rev-vdW-DF2": -0.52, "RPBE": 0.0, "ωB97M-V on a cluster": -0.81}], "agreement": {"margin": 0.03, "all methods but RPBE and ωB97M-V on a cluster and CCSD(T) on a cluster": {"on_each_member's_sign": {"agree": 2, "disagree": 0}, "on_each_pair's_order": {"agree": 1, "disagree": 0}}, "all methods": {"on_each_member's_sign": {"agree": 1, "disagree": 0, "too_close_to_tell": 1}, "on_each_pair's_order": {"agree": 1, "disagree": 0}}, "HSE06-D3(BJ) against r²SCAN+rVV10": {"on_each_member's_sign": {"agree": 2, "disagree": 0}, "on_each_pair's_order": {"agree": 1, "disagree": 0}, "mean_difference": -0.21, "mean_absolute_difference_as_percent_of_the_mean_size": 29.2, "mean_absolute_difference_in_changes_between_members_as_percent_of_their_mean_size": 0.0}, "rev-vdW-DF2 against r²SCAN+rVV10": {"on_each_member's_sign": {"agree": 2, "disagree": 0}, "on_each_pair's_order": {"agree": 1, "disagree": 0}, "mean_difference": 0.15, "mean_absolute_difference_as_percent_of_the_mean_size": 20.8, "mean_absolute_difference_in_changes_between_members_as_percent_of_their_mean_size": 150.0}, "RPBE against r²SCAN+rVV10": {"on_each_member's_sign": {"agree": 1, "disagree": 0, "too_close_to_tell": 1}, "on_each_pair's_order": {"agree": 1, "disagree": 0}, "mean_difference": 0.62, "mean_absolute_difference_as_percent_of_the_mean_size": 86.1, "mean_absolute_difference_in_changes_between_members_as_percent_of_their_mean_size": 400.0}, "ωB97M-V on a cluster against r²SCAN+rVV10": {"on_each_member's_sign": {"agree": 2, "disagree": 0}, "on_each_pair's_order": {"agree": 1, "disagree": 0}, "mean_difference": -0.115, "mean_absolute_difference_as_percent_of_the_mean_size": 16.0, "mean_absolute_difference_in_changes_between_members_as_percent_of_their_mean_size": 25.0}}}, {"quantity": "the reaction energy, in eV", "methods_and_checks": ["Plane-wave PAW DFT on slabs in the DFT code, with no zero-point terms. A learned potential proposed the structures, r²SCAN+rVV10 converged them, and any other method is a single point on those. This sort of step missed our check against measurements. Against 3 measured activation energies of hydrides' and HCl's sticking on Si(001) and Ge(001), with zero-point terms added and the lowest of our mechanisms for each, r²SCAN+rVV10 was off by 0.33 eV on average (98% of their mean size), and too low in each. On the same structures the error was 0.26 eV (77%) in HSE06-D3(BJ), 0.21 eV (62%) in rev-vdW-DF2, 0.19 eV (57%) in RPBE. An apparent activation energy of sticking is only a rough measure of the saddle's energy from the gas. RPBE has no dispersion term, so can put a state that dispersion binds, as it does a large adsorbed molecule, far too high. The methods' agreement is therefore also counted without it. A value “on a cluster” is a hybrid's on the slab, corrected to the named method on a cluster that is cut from it, and so isn't independent of that hybrid's."], "members": [{"member": "(001)-2×1, at the two atoms of one dimer (bare Ge and bare Ge)", "r²SCAN+rVV10": -2.12, "HSE06-D3(BJ)": -2.26, "rev-vdW-DF2": -1.73, "RPBE": -1.34, "ωB97M-V on a cluster": -2.23}, {"member": "(110), at two bonded surface atoms (bare Ge and bare Ge)", "r²SCAN+rVV10": -2.08, "CCSD(T) on a cluster": -2.26, "HSE06-D3(BJ)": -2.27, "rev-vdW-DF2": -1.66, "RPBE": -1.17, "ωB97M-V on a cluster": -2.22}], "agreement": {"margin": 0.03, "all methods but RPBE and ωB97M-V on a cluster and CCSD(T) on a cluster": {"on_each_member's_sign": {"agree": 2, "disagree": 0}, "on_each_pair's_order": {"agree": 0, "disagree": 0, "too_close_to_tell": 1}}, "all methods": {"on_each_member's_sign": {"agree": 2, "disagree": 0}, "on_each_pair's_order": {"agree": 0, "disagree": 0, "too_close_to_tell": 1}}, "HSE06-D3(BJ) against r²SCAN+rVV10": {"on_each_member's_sign": {"agree": 2, "disagree": 0}, "on_each_pair's_order": {"agree": 0, "disagree": 0, "too_close_to_tell": 1}, "mean_difference": -0.165, "mean_absolute_difference_as_percent_of_the_mean_size": 7.9, "mean_absolute_difference_in_changes_between_members_as_percent_of_their_mean_size": 125.0}, "rev-vdW-DF2 against r²SCAN+rVV10": {"on_each_member's_sign": {"agree": 2, "disagree": 0}, "on_each_pair's_order": {"agree": 1, "disagree": 0}, "mean_difference": 0.405, "mean_absolute_difference_as_percent_of_the_mean_size": 19.3, "mean_absolute_difference_in_changes_between_members_as_percent_of_their_mean_size": 75.0}, "RPBE against r²SCAN+rVV10": {"on_each_member's_sign": {"agree": 2, "disagree": 0}, "on_each_pair's_order": {"agree": 1, "disagree": 0}, "mean_difference": 0.845, "mean_absolute_difference_as_percent_of_the_mean_size": 40.2, "mean_absolute_difference_in_changes_between_members_as_percent_of_their_mean_size": 325.0}, "ωB97M-V on a cluster against r²SCAN+rVV10": {"on_each_member's_sign": {"agree": 2, "disagree": 0}, "on_each_pair's_order": {"agree": 0, "disagree": 0, "too_close_to_tell": 1}, "mean_difference": -0.125, "mean_absolute_difference_as_percent_of_the_mean_size": 6.0, "mean_absolute_difference_in_changes_between_members_as_percent_of_their_mean_size": 75.0}}}]}